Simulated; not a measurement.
{"formula": "Y2Pt3Ga9", "space_group": "C2/c", "property": "relaxed structure and formation energy", "method": {"name": "r²SCAN", "program": "dft", "known_error": "On alloys and other crystals with few anions or none in our tests, it missed measured formation enthalpies by 0.05 eV per atom and volumes by 1.5% on average. Its competing phases and elements may have used any of our builds. Put on one zero, their energies agreed within 0.13 meV per atom in nine of ten, but about one magnetic run in fifty ended in another state."}, "notes": ["A learned potential took the relaxation's first steps, and DFT finished it. No distortion of lower symmetry was looked for, except any that an order of spins or orbitals brings, so the crystal may be unstable against one.", "The values with spin–orbit coupling rest on a further run, with no atom moved. All the others leave it out.", "The hull is built from a list of measured and predicted phases of these elements, in the same method. Most of those were relaxed by a learned potential and then loosely by DFT, which in a few left the potential's cell as it was.", "In our tests the cohesive energies of 22 transition metals missed by 0.4 eV per atom on average, and a compound carries its elements' errors in proportion.", "The states at the Fermi level are averaged over about 0.1 eV.", "A label such as Pt1 counts that element's sites, in the structure's order.", "The formation energy is relative to hcp Y (ferromagnetic in r²SCAN, unlike the real metal; the moments lower that metal by about 40 meV per Y atom), fcc Pt and α-Ga.", "Our list of phases has no other structure of this formula, so none was compared."], "structure": {"cell": {"a": 13.184, "b": 7.636, "c": 10.43, "beta": 114.59}, "sites": [["Y", "8f", 0.1675, 0.0844, 0.2511], ["Pt", "4c", 0.25, 0.25, 0], ["Pt", "8f", 0.0858, 0.247, 0.502], ["Ga", "4e", 0, 0.3769, 0.25], ["Ga", "8f", 0.0571, 0.0824, 0.9215], ["Ga", "8f", 0.1013, 0.3154, 0.7498], ["Ga", "8f", 0.1082, 0.4154, 0.0744], ["Ga", "8f", 0.2233, 0.4174, 0.4201]], "relaxed_in": "r²SCAN", "before_relaxation": {"source": "a calculated one from the Alexandria database", "space_group": "C2/c", "cell": {"a": 13.331, "b": 7.726, "c": 10.521, "beta": 114.78}, "sites": [["Y", "8f", 0.168, 0.0843, 0.2509], ["Pt", "4c", 0.25, 0.25, 0], ["Pt", "8f", 0.0855, 0.2465, 0.5016], ["Ga", "4e", 0, 0.3756, 0.25], ["Ga", "8f", 0.0571, 0.0808, 0.9209], ["Ga", "8f", 0.102, 0.3159, 0.7495], ["Ga", "8f", 0.1079, 0.4147, 0.0713], ["Ga", "8f", 0.2241, 0.4166, 0.4203]]}}, "values": {"formation_energy_eV_per_atom": -0.711, "energy_above_hull_meV_per_atom": 36, "cohesive_energy_eV_per_atom": 4.34, "band_gap_eV": 0.0, "states_at_fermi_level_per_eV_per_atom": 0.44, "unenhanced_sommerfeld_coefficient_mJ_per_K2_per_mol_of_atoms": 1.03, "density_g_per_cm3": 9.67, "volume_Å3_per_atom": 17.05, "magnetic_order": "none", "formation_energy_with_spin_orbit_eV_per_atom": -0.702, "band_gap_with_spin_orbit_eV": 0.0, "states_at_fermi_level_with_spin_orbit_per_eV_per_atom": 0.44, "dimensions_of_bonding": 3, "is_polar": false, "nearest_neighbours_Å": {"Pt–Ga": 2.56, "Y–Ga": 3.0}, "neighbours": {"Y": "11 Ga at 3.00 to 3.17 Å", "Pt1 and Pt2": "8 Ga at 2.56 to 2.67 Å", "Ga1 and Ga3": "2 Pt at 2.56 to 2.59 Å, 6 Ga at 2.67 to 2.78 Å and 2 Y at 3.14 to 3.17 Å", "Ga2 and Ga5": "3 Pt at 2.62 to 2.65 Å, 6 Ga at 2.74 to 3.28 Å and 3 Y at 3.00 to 3.13 Å", "Ga4": "3 Pt (1 at 2.63 and 2 at 2.67 Å), 6 Ga (5 at 2.77 to 2.93 and 1 at 3.28 Å) and 2 Y at 3.03 and 3.04 Å"}, "shortest_distances_of_other_pairs_Å": {"Y–Pt": 3.45}, "lowest_mixture_of_other_formulas": [{"formula": "Y4Pt3Ga16", "space_group": "P4/mmm", "share_of_atoms": 0.493, "formation_energy_eV_per_atom": -0.674, "structure_is_from": "Alexandria"}, {"formula": "YPt2Ga4", "space_group": "Pnma", "share_of_atoms": 0.4, "formation_energy_eV_per_atom": -0.869, "structure_is_from": "Alexandria"}, {"formula": "PtGa2", "space_group": "Fm-3m", "share_of_atoms": 0.107, "formation_energy_eV_per_atom": -0.63, "structure_is_from": "the Materials Project"}], "energy_above_that_mixture_meV_per_atom": 36}, "notes_on_the_results": {"notes": ["No lower state came from starting with parallel or opposed spins."]}, "run_times": {"relaxation_and_ground_state": ["The learned potential PET-MAD, first guess at the structure, which DFT may not use (28 atoms): 12 s on 4 vCPUs (AMD EPYC).", "r²SCAN single point (28 atoms, 18 k-points, spin-polarised): 56 s on 4 vCPUs (Intel Xeon).", "r²SCAN single point, 12 runs: from 6 s (28 atoms, 72 k-points, light settings) to 76 s (56 atoms, 36 k-points, spin-polarised, light settings) on 16 vCPUs, summing to 7.3 min.", "r²SCAN relaxation (28 atoms, 100 k-points, 6 steps): 75 s on 16 vCPUs (Intel Xeon).", "r²SCAN single point with band energies (28 atoms, 96 k-points, bands at 168 k-points): 34 s on 16 vCPUs (AMD EPYC).", "r²SCAN single point with density of states (28 atoms, 48 k-points, 384-point k-mesh for the density of states): 17 s on 16 vCPUs (AMD EPYC).", "r²SCAN+SOC single point with density of states (28 atoms, 48 k-points, 384-point k-mesh for the density of states): 4.0 min on 16 vCPUs (Intel Xeon).", "Together these used 3.6 vCPU-hours."]}}